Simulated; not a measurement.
{"fragment": "HfH(NH2)F", "formula": "HfH3NF", "face": "HfN(100)", "about": "Part of a network of reactions for the thermal atomic layer deposition of HfN on itself. The slab was cut from the crystal at rev-vdW-DF2's lattice (a = 4.529 Å), and is 6.9 Å thick, with its lowest 50% of atoms held and Hf and N outermost. In rev-vdW-DF2 it had the lowest surface energy of 6 endings with the film's own formula, of 6 low-index faces that aren't polar, each in its smallest cell. In rev-vdW-DF2's tests of this slab with Cl, CO and an adatom, a finer k-mesh than the energies' moved an energy of adsorption by up to 0.02 eV (1.1%), a wider cell (where the site was the same) by 0.01 eV (0.6%), and more held layers by 0.07 eV (3.0%), where the percentages are of those energies' mean size. Its low work function can bring the program's warning of density in the vacuum, but 7.5 Å more vacuum moved the energies of NH₃, NH₂ and Br by at most 0.001 eV (0.1% of their binding). Vibrations are taken on a rigid slab, so by the reduced mass the stretch of a bond to one of its N, other than H's, can be a quarter or more too low.", "method": "Plane-wave PAW DFT. rev-vdW-DF2 made the structures and vibrations, from starts that learned potentials proposed, and r²SCAN+rVV10, optB88-vdW and RPBE are single points on those structures. optB88-vdW is close kin to rev-vdW-DF2, so their agreement shows little, and RPBE has no dispersion, so it binds large fragments too weakly. A star marks what is adsorbed. Each fragment is alone in its cell on a clean face, where a film that grows is crowded and rough. Energies are electronic, with no zero-point energy unless they say so. The slab is Hf40N40, with its lowest 40 atoms held, in a cell of 1.03 nm² by 25 Å, with a dipole correction. Its k-mesh is 2×2 shifted for structures and 3×3 for energies, which are extrapolated from a Gaussian smearing of 0.2 eV. Each energy had a search for lower electronic states. rev-vdW-DF2's also tested for a magnet, and the other methods have spin only where it found one. Free molecules and solids were relaxed in rev-vdW-DF2 too, in cells and meshes of their own, and each method has one cutoff for them and the slab. Atoms count as bonded within 1.22 times the sum of their covalent radii plus 0.1 Å, and hollows of different stacking aren't told apart. Wavenumbers are with the slab held still, so by the reduced mass the stretch of a bond to one of its atoms is too low, by up to about half where that atom is much the lighter.", "search": "The learned potential PET-MAD relaxed 112 starts, which were made by docking it at random sites. It then tried 64 changes to the lowest. Another learned potential relaxed 144 more starts. DFT relaxed 5 of the proposed structures.", "known_errors": ["Against 9 binding energies of H, O and small molecules on Ru, Rh and Ir, derived from measurements, the mean absolute error was 0.33 eV (29% of the mean size) in rev-vdW-DF2, 0.49 (43%) in r²SCAN+rVV10, 0.33 (29%) in optB88-vdW and 0.29 (25%) in RPBE. In rev-vdW-DF2, all of them were too strong. RPBE's error is mostly that of NH₃ and two alkanes, which it binds too weakly or not at all. In rev-vdW-DF2, 7 differences between them of over 0.2 eV (0.61 on average) were 25% off, and 100% had the right sign. So rev-vdW-DF2 missed our pass mark (0.2 eV and 25%, with differences under 50% off and 85% right in sign). Trends between faces are barely tested. No measured case had a halogen, a precursor or a large ligand, or was on Mo or a compound.", "In all 26 whole reactions that were checked against tabulated enthalpies (of metal halides, carbonyls and RuO₄), all four methods put the way from the gaseous precursor to the film too far uphill, by a mean 1.6 to 1.9 eV a molecule (47% to 57% of the mean size). Their spread doesn't show this error, and how it's shared among the steps is unknown.", "A random 75 early fragments were searched again, about three times as hard and from another seed. In rev-vdW-DF2 that found a state over 0.1 eV lower (3% of a mean formation energy) in 6 of them, by at most 0.8 eV. The larger ones among them had had about 50 to 65 starts on PET-MAD, where later ones have 112."], "formation_energy_eV": {"reaction": "Hf(solid) + HF(g) + NH3(g) → HfH(NH2)F* + 0.5 H2(g)", "rev-vdW-DF2": -3.99, "r²SCAN+rVV10": -4.5, "optB88-vdW": -4.29, "RPBE": -2.99, "range": "1.51 eV, 38% of their mean size (0.51 eV without RPBE)", "signs": "agree"}, "in_rev-vdW-DF2": {"bonded": "Hf to 4 Hf and 1 N; F to 1 Hf; H to 1 Hf; N to 1 Hf", "bonds_to_the_slab_Å": {"Hf1–N(s)": [2.07], "Hf1–Hf(s)": [3.02, 3.12, 3.17, 3.25], "F2–Hf(s)": [2.27], "H3–Hf(s)": [2.0], "N4–Hf(s)": [2.34]}, "own_bonds_Å": {"Hf1–F2": 2.07, "Hf1–H3": 2.01, "Hf1–N4": 2.17, "N4–H5": 1.03, "N4–H6": 1.03}, "bader_charge_e": -0.5, "bader_charges_e": {"Hf1": 1.56, "F2": -0.79, "H3": -0.6, "N4": -1.35, "H5": 0.34, "H6": 0.34}, "work_function_eV": {"clean": 2.87, "with_it": 2.9}, "d_band_centre_of_the_bonded_atoms_when_clean_eV": 1.44, "largest_move_of_a_slab_atom_Å": 0.14, "wavenumbers_cm-1": "85 88 135 141 159 233 296 433 458 480 551 615 639 1008 1310 1471 3333 3414", "poses_and_their_eV_above_it_on_the_structures_mesh": [["Hf to 4 Hf and 1 N; F to 1 Hf; H to 1 Hf; N to 1 Hf", 0.0], ["Hf to 4 Hf and 1 N; H to 1 Hf; N to 1 Hf", 0.05], ["Hf to 4 Hf and 1 N; H to 1 Hf; N to 1 Hf", 0.11]], "structure_Å": "Hf1 0.00 0.00 2.06; F2 1.79 -1.02 2.19; H3 -0.99 -1.75 1.90; N4 -1.99 0.84 2.31; H5 -2.73 0.27 2.72; H6 -2.07 1.78 2.72; Hf(s) 0.92 1.99 -0.02; Hf(s) 1.98 -1.15 -0.06; Hf(s) -2.20 0.95 -0.02; Hf(s) -1.17 -2.19 -0.04; N(s) -0.12 -0.13 -0.01"}, "run_times": ["a search for a fragment's poses with the learned potential PET-MAD (86 atoms): 389 s on 16 vCPUs (AMD EPYC).", "relaxations with a learned potential, and not DFT (86 atoms): 26 s on one shared H100.", "rev-vdW-DF2 relaxation of a slab, 6 runs (80 to 86 atoms): 41 to 330 s each on 16 vCPUs (AMD EPYC, Intel Xeon).", "rev-vdW-DF2 single point on a slab, with a search for lower electronic states, 4 runs (80 to 86 atoms): 50 to 641 s each on 16 vCPUs (AMD EPYC, Intel Xeon).", "r²SCAN+rVV10 single point on a slab, with a search for lower electronic states, 2 runs (80 to 86 atoms): 185 to 698 s each on 16 vCPUs (AMD EPYC, Intel Xeon).", "optB88-vdW single point on a slab, with a search for lower electronic states, 2 runs (80 to 86 atoms): 68 to 93 s each on 16 vCPUs (AMD EPYC).", "RPBE single point on a slab, with a search for lower electronic states, 2 runs (80 to 86 atoms): 60 to 198 s each on 16 vCPUs (AMD EPYC, Intel Xeon).", "rev-vdW-DF2 force constants of an adsorbate by finite differences in the DFT code (86 atoms): 832 s on 16 vCPUs (AMD EPYC)."]}